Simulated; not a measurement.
{"formula": "Ca7NbSi2N9", "space_group": "P2_1/m", "property": "electric field gradients and quadrupole couplings", "method": {"name": "r²SCAN", "program": "dft", "known_error": "In our tests on 74 crystals, 83 quadrupole couplings of various elements lay typically 10% from the measured ones, and within 25% four times in five, though small ones can be far off."}, "notes": ["The gradients are for atoms at rest. Vzz is the tensor's principal value of largest size. A coupling is the size of eQVzz/h, for the isotope's tabulated quadrupole moment Q (Stone, IAEA, INDC(NDS)-0833, 2021). A site's number counts its element's sites in the structure's order.", "The remaining notes are on the crystal's structure and ground state.", "The gap in r²SCAN is typically 20 to 30% too narrow, by our tests."], "caution": "Some of these results are doubtful; see the notes after them.", "structure": {"cell": {"a": 6.022, "b": 9.885, "c": 8.964, "beta": 92}, "sites": [["Ca", "2e", 0.0902, 0.25, 0.1987], ["Ca", "4f", 0.0691, 0.5781, 0.1691], ["Ca", "4f", 0.2488, 0.078, 0.5049], ["Ca", "4f", 0.4321, 0.5558, 0.8336], ["Nb", "2e", 0.7204, 0.25, 0.438], ["Si", "2e", 0.324, 0.25, 0.938], ["Si", "2e", 0.5411, 0.25, 0.7223], ["N", "2e", 0.2467, 0.25, 0.7412], ["N", "2e", 0.4431, 0.25, 0.3332], ["N", "2e", 0.62, 0.25, 0.9158], ["N", "4f", 0.1155, 0.5986, 0.6575], ["N", "4f", 0.2327, 0.1007, 0.0181], ["N", "4f", 0.3664, 0.6098, 0.3695]], "relaxed_in": "r²SCAN", "starting_structure": "a calculated one from the Materials Project"}, "values": {"sites": {"Ca1": {"Vzz_1e21_V_per_m2": 6.77, "asymmetry": 0.51, "isotope": "43Ca", "quadrupole_coupling_size_MHz": 6.68, "highest_NQR_line_MHz": 1.39}, "Ca2": {"Vzz_1e21_V_per_m2": -3.35, "asymmetry": 0.69, "isotope": "43Ca", "quadrupole_coupling_size_MHz": 3.31, "highest_NQR_line_MHz": 0.673}, "Ca3": {"Vzz_1e21_V_per_m2": 1.58, "asymmetry": 0.88, "isotope": "43Ca", "quadrupole_coupling_size_MHz": 1.56, "highest_NQR_line_MHz": 0.306}, "Ca4": {"Vzz_1e21_V_per_m2": 5.54, "asymmetry": 0.47, "isotope": "43Ca", "quadrupole_coupling_size_MHz": 5.46, "highest_NQR_line_MHz": 1.14}, "Nb": {"Vzz_1e21_V_per_m2": 14.0, "asymmetry": 0.16, "Vzz_axis": "at 13° to its shortest bond (to N)", "isotope": "93Nb", "quadrupole_coupling_size_MHz": 108, "highest_NQR_line_MHz": 18.0}, "Si1": {"Vzz_1e21_V_per_m2": 2.81, "asymmetry": 0.74}, "Si2": {"Vzz_1e21_V_per_m2": 2.53, "asymmetry": 0.54}, "N1": {"Vzz_1e21_V_per_m2": -1.65, "asymmetry": 0.31, "isotope": "14N", "quadrupole_coupling_size_MHz": 0.815, "highest_NQR_line_MHz": 0.675}, "N2": {"Vzz_1e21_V_per_m2": -1.99, "asymmetry": 0.6, "isotope": "14N", "quadrupole_coupling_size_MHz": 0.982, "highest_NQR_line_MHz": 0.884}, "N3": {"Vzz_1e21_V_per_m2": -1.56, "asymmetry": 0.44, "isotope": "14N", "quadrupole_coupling_size_MHz": 0.769, "highest_NQR_line_MHz": 0.662}, "N4": {"Vzz_1e21_V_per_m2": 1.73, "asymmetry": 0.67, "isotope": "14N", "quadrupole_coupling_size_MHz": 0.855, "highest_NQR_line_MHz": 0.784}, "N5": {"Vzz_1e21_V_per_m2": 1.6, "asymmetry": 0.46, "isotope": "14N", "quadrupole_coupling_size_MHz": 0.791, "highest_NQR_line_MHz": 0.685}, "N6": {"Vzz_1e21_V_per_m2": 1.33, "asymmetry": 0.59, "isotope": "14N", "quadrupole_coupling_size_MHz": 0.657, "highest_NQR_line_MHz": 0.589}}}, "ground_state": {"method": "r²SCAN", "program": "dft", "energy_above_hull_meV_per_atom": 0, "magnetic_order": "none"}, "notes_on_the_results": {"notes": ["By Löwdin's projections, Nb's d orbitals hold 3.56 electrons, and dxy + dx²−y² − (dxz + dyz)/2 − dz² is −0.05, with z along the axis of Vzz. These counts move charge from anions to cations, so they compare only between sites with like neighbours, and to about 0.03 electron. A positive imbalance makes Vzz more positive, but uneven p orbitals, which aren't counted, often outweigh it.", "Where the asymmetry is near 1, Vzz's sign and axis say little."]}, "run_times": {"this_property": ["r²SCAN single point with electric field gradients (38 atoms, 72 k-points): 14 s on 16 vCPUs (AMD EPYC).", "r²SCAN single point (38 atoms, 72 k-points): 20 s on 16 vCPUs (AMD EPYC).", "Together these used 9.1 vCPU-minutes."]}}